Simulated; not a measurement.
{"formula": "Sc3MgO", "space_group": "Cmmm", "property": "relaxed structure and formation energy", "method": {"name": "r²SCAN", "program": "dft", "known_error": "On compounds other than oxides and halides in our tests, it missed measured formation enthalpies by 0.06 eV per atom and volumes by 1.6% on average. Its competing phases and elements may have used any of our builds. Put on one zero, their energies agreed within 0.13 meV per atom in nine of ten, but about one magnetic run in fifty ended in another state."}, "notes": ["A learned potential took the relaxation's first steps, and DFT finished it. No distortion of lower symmetry was looked for, except any that an order of spins or orbitals brings, so the crystal may be unstable against one.", "The hull is built from a list of measured and predicted phases of these elements, in the same method. Most of those were relaxed by a learned potential and then loosely by DFT, which in a few left the potential's cell as it was.", "In our tests the cohesive energies of 22 transition metals missed by 0.4 eV per atom on average, and a compound carries its elements' errors in proportion.", "The states at the Fermi level are averaged over about 0.1 eV.", "A label such as Sc1 counts that element's sites, in the structure's order.", "The formation energy is relative to hcp Sc (ferromagnetic in r²SCAN, unlike the real metal; the moments lower that metal by about 40 meV per Sc atom), hcp Mg and O₂ molecules."], "caution": "Some of these results are doubtful; see the notes after them.", "values": {"formation_energy_eV_per_atom": -1.307, "energy_above_hull_meV_per_atom": 17, "cohesive_energy_eV_per_atom": 4.63, "band_gap_eV": 0.0, "states_at_fermi_level_per_eV_per_atom": 0.57, "unenhanced_sommerfeld_coefficient_mJ_per_K2_per_mol_of_atoms": 1.33, "density_g_per_cm3": 3.19, "volume_Å3_per_atom": 18.26, "magnetic_order": "none", "dimensions_of_bonding": 3, "is_polar": false, "nearest_neighbours_Å": {"Sc–O": 2.19, "Mg–Mg": 3.07}, "neighbours": {"Sc1": "2 O at 2.19 Å (180° apart), 8 Sc (4 at 3.15 and 4 at 3.20 Å) and 4 Mg at 3.21 Å", "Sc2": "2 O at 2.26 Å (98° apart), 8 Sc at 2.97 to 3.43 Å and 4 Mg at 3.20 Å", "Sc3": "2 O at 2.23 Å (178° apart), 9 Sc (8 at 3.15 and 1 at 3.33 Å) and 3 Mg (2 at 3.20 and 1 at 3.21 Å)", "Mg": "1 Mg at 3.07 Å and 11 Sc (6 at 3.20 and 5 at 3.21 Å) [cuboctahedron]", "O": "6 Sc (2 at 2.19, 2 at 2.23 and 2 at 2.26 Å) [OSc₆ octahedron, angles 82 to 94°]"}, "lowest_mixture_of_other_formulas": [{"formula": "Sc4Mg3", "space_group": "I4/mmm", "share_of_atoms": 0.467, "formation_energy_eV_per_atom": -0.036, "structure_is_from": "Alexandria"}, {"formula": "Sc2O3", "space_group": "Ia-3", "share_of_atoms": 0.333, "formation_energy_eV_per_atom": -3.857, "structure_is_from": "the Materials Project"}, {"formula": "Sc", "share_of_atoms": 0.2}], "energy_above_that_mixture_meV_per_atom": -4}, "structure": {"cell": {"a": 6.398, "b": 12.808, "c": 4.456}, "sites": [["Sc", "4e", 0.25, 0.25, 0], ["Sc", "4g", 0.2323, 0, 0], ["Sc", "4j", 0, 0.1298, 0.5], ["Mg", "4j", 0, 0.3801, 0.5], ["O", "4i", 0, 0.1329, 0]], "relaxed_in": "r²SCAN", "before_relaxation": {"source": "a calculated one from the Alexandria database", "space_group": "Cmmm", "cell": {"a": 6.432, "b": 12.875, "c": 4.46}, "sites": [["Sc", "4e", 0.25, 0.25, 0], ["Sc", "4g", 0.2339, 0, 0], ["Sc", "4j", 0, 0.1295, 0.5], ["Mg", "4j", 0, 0.3791, 0.5], ["O", "4i", 0, 0.1318, 0]]}}, "notes_on_the_results": {"notes": ["The crystal lies 17 meV per atom above another structure of this formula, one from OQMD in space group Pm-3m. That structure has a formation energy of −1.324 eV per atom and 18.0 Å³ per atom, and is listed with 5 atoms in its primitive cell. On its own mesh of k-points, that structure's gap is zero in r²SCAN.", "No lower state came from starting with parallel or opposed spins."]}, "run_times": {"relaxation_and_ground_state": ["The learned potential PET-MAD, first guess at the structure, which DFT may not use (10 atoms): 12 s on 4 vCPUs (Intel Xeon).", "r²SCAN single point, 8 runs (10 atoms): from 9 s (192 k-points, light settings) to 22 s (192 k-points, spin-polarised, light settings) on 4 vCPUs (AMD EPYC), summing to 2.1 min.", "r²SCAN single point, 4 runs (spin-polarised, light settings): from 12 s (10 atoms, 192 k-points) to 16 s (20 atoms, 96 k-points) on 16 vCPUs (AMD EPYC), summing to 52 s.", "r²SCAN relaxation (10 atoms, 192 k-points, 5 steps): 12 s on 16 vCPUs (AMD EPYC).", "r²SCAN single point with band energies (10 atoms, 240 k-points, bands at 211 k-points): 10 s on 16 vCPUs (AMD EPYC).", "Together these used 29 vCPU-minutes."]}}